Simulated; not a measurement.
{"film": "amorphous In–Ga–Zn oxide (In:Ga:Zn = 2:2:1)", "defect": "one added H", "method": "Plane-wave PAW DFT in VASP 6.6.1, with the potentials In_d, Ga_d_GW, Zn, O and H, at 450 eV, in a periodic amorphous cell of about 72 metal atoms, made self-consistent at the one k-point (¼, ¼, ¼). Each run begins with a rough one in PBEsol, which in a charged cell gives a BRMIX warning, as it starts from neutral atoms. Every run is a single point at a structure that r²SCAN relaxed in our DFT code, in a cell that a learned potential had quenched. A defect's structure is a minimum from a search about one site. It needn't be the lowest there, nor its charge the stable one. The cell has one defect for about 100 O, and a uniform background cancels any charge. Its O are matched to the perfect film's by the least movement, which also names any vacant site, and a distance from the defect is from the nearest of that site and its H. r²SCAN and LAK are meta-GGAs, and HSE06 is a screened hybrid. A shift is a core electron's binding energy, as XPS sees it, less its element's mean in the perfect cell. An initial-state shift has no hole, and is that of the depth of r²SCAN's 1s level, for the metals too. A shift with the hole comes from the cost in total energy of taking an electron from one atom's O 1s, In 3d, Ga 2p or Zn 2p shell and out of the cell, while the valence electrons relax, without spin, and the atoms and the other core electrons are held. That cost less the 1s level's depth is set against its mean over eight O, or two atoms of that metal, drawn at random from the perfect cell, and the difference is added to the initial-state shift. A defect's cell is aligned with the perfect one on the levels of the half of the atoms that lie furthest from the defect. The atoms described are any hydroxyl's O, the nearest metal to any H on metal and, where electrons are trapped, the nearby metal or pair of metals whose spheres gain most s electrons in r²SCAN. Beside an H, those must also match the metals that hold the electrons in our DFT code. If that leaves no O or no metal, the most changed one is added, which is that within 4 Å whose 1s level the defect moves most, up or down. In, Ga and Zn count as bonded to O within 2.65, 2.35 and 2.5 Å, and to H within 2.45, 2.2 and 2.25, and H to O within 1.3.", "film's_making": "The film is modelled by 8 cubic, periodic and stoichiometric cells of 168 atoms, with no surface and no hydrogen of their own. A learned potential cooled each from a melt, at 10 K/ps from 1,900 to 700 K, at no pressure. r²SCAN relaxed the cells to zero pressure, though a cube keeps a shear stress of about 1 GPa, and aged them: it put a vacancy (neutral, and +2) or a proton at each O, or a hydride beside each metal atom, relaxed, undid that and relaxed again, and kept any form that was over 0.04 eV lower with no O–O or metal–metal bond. A wider search can still find lower ones. A sputtered or ALD film isn't made so, and its structure may differ.", "known_errors": "An initial-state shift can have the wrong sign beside a defect: in our first 450 or so defects, r²SCAN's hole added 0.4 to 1.0 eV at a hydroxyl, and took 0.3 to 1.0 eV from a metal with trapped electrons, 0.2 ± 0.1 from a hydride's metal and 0.1 ± 0.2 from an O beside a vacancy. Beside a charged defect that was alone, with no free carriers, the shifts would be roughly 0.2 eV higher for each positive charge and lower for each negative one, which can be 100% of them, and that isn't added. The few drawn atoms leave the zero of the shifts with a hole unsure by about 0.04 eV, or 8% of a shift of 0.5 eV. In five defects' cells, a cutoff of 600 eV or four k-points moved r²SCAN's shifts by at most 0.01 eV, or 2% of their mean size. Between gases, such shifts were within about 5% of those of PySCF with all electrons, though each metal had only two or three gases. No larger cell was tried, and no second code has repeated a film.", "lab_check": "Against hydroxyls' measured O 1s shifts in eight crystalline hydroxides and oxyhydroxides, r²SCAN's were 14% (0.16 eV) off on average, mostly too small, which passes our bar of 25%. LAK's and HSE06's were 12% off. In amorphous InGaZnO₄, ZnGa₂O₄ and ZnAl₂O₄, seven separations of O 1s from a metal's line, less the same in that metal's own oxide, were 92% (0.23 eV) off in r²SCAN, which misses that bar, though the sources themselves scatter by 0.1 to 0.3 eV. The shifts of metal–metal bonds in GaSe and InSe had the right sign and were 33% too small, but are too few for a test. No shift at a vacancy or a hydride was checked.", "series": "XPS shifts: added H atoms in amorphous In–Ga–Zn oxide (In:Ga:Zn = 2:2:1)", "cell": {"name": "cell 4, site 142", "atoms_with_no_defect": "In28 Ga28 Zn14 O98", "side_Å": 13.07, "film's_density_g/cm³": 5.88}, "charge": "+1", "hydrogen_is": "a hydroxyl", "atoms_within_4_Å_of_the_defect_or_described_below,_by_their_numbers_in_this_cell,_xyz_in_Å": "H 168: 0.00 0.00 0.00; O 146: 0.11 -0.58 0.77; O 82: 0.93 1.82 -0.18; Ga 35: -0.62 -2.29 0.57; In 2: 2.26 0.20 1.01; Zn 67: -1.89 -0.16 2.02; O 142: -1.36 1.78 1.73; Ga 36: -0.45 2.78 0.53; O 97: 2.60 -1.15 -0.54; O 81: -2.34 -1.79 1.06; O 86: 1.46 -0.03 -2.94; O 94: -0.56 -3.09 -1.08; In 3: 1.40 2.11 -2.20; O 138: 1.71 1.51 2.57; O 95: -0.07 -3.07 2.16; O 147: -0.90 0.02 3.70; O 78: -0.42 2.14 -3.16; O 85: -2.74 -1.57 -2.41; O 144: 2.84 -1.70 2.20; Ga 28: -1.25 -2.56 -2.78", "atoms": [{"line": "O 1s of atom 146", "is": "a hydroxyl's O", "neighbours_(and_how_many_O_each_metal_has)": "Ga at 1.86 Å (4 O), In at 2.31 Å (6 O), Zn at 2.39 Å (5 O); H at 0.973 Å", "from_the_defect_Å": 0.97, "in_the_perfect_film": "Ga at 1.80 Å (4 O), Zn at 2.06 Å (5 O), In at 2.09 Å (6 O)", "moved_from_there_Å": 0.22, "initial-state_shift_in_r²SCAN_eV": 1.07, "of_which_the_change_from_the_perfect_film_eV": 1.86, "shift_with_the_hole_eV": {"r²SCAN": 1.87, "LAK": 1.98, "HSE06": 1.91}}, {"line": "Ga 2p of atom 35", "is": "the most changed metal within 4 Å", "neighbours": "O at 1.83, 1.86, 1.86 and 1.86 Å; nearest metal Zn at 2.87 Å", "from_the_defect_Å": 2.44, "in_the_perfect_film": "O at 1.80, 1.86, 1.88 and 1.89 Å; nearest metal Zn at 2.72 Å", "moved_from_there_Å": 0.11, "initial-state_shift_in_r²SCAN_eV": 0.61, "of_which_the_change_from_the_perfect_film_eV": 0.61, "shift_with_the_hole_eV": {"r²SCAN": 0.72, "LAK": 0.71, "HSE06": 0.76}}], "other_atoms_within_4_Å": {"columns": "the atom (and its neighbours), its distance from the defect in Å, its initial-state shift in r²SCAN, and the change in that from the perfect film, in eV", "rows": ["O 82 (In2Ga, was In2GaZn) 2.05 0.06 -0.02", "In 2 (6 O) 2.49 0.02 0.34", "Zn 67 (5 O) 2.76 0.11 0.49", "O 142 (Ga2Zn) 2.83 0.14 0.05", "Ga 36 (4 O) 2.87 0.10 0.00", "O 97 (In3) 2.89 -0.53 0.10", "O 81 (Ga2Zn) 3.13 0.33 0.43", "O 86 (In2Ga) 3.28 -0.62 0.01", "O 94 (InGa2) 3.32 0.85 0.15", "In 3 (6 O) 3.36 -0.36 -0.07", "O 138 (In2GaZn) 3.43 0.30 0.13", "O 95 (InGa2) 3.76 0.67 0.33", "O 147 (Ga2Zn) 3.81 0.03 0.21", "O 78 (InGaZn) 3.84 -0.85 -0.06", "O 85 (In2Ga) 3.97 0.25 -0.01", "O 144 (In2Ga2) 3.97 0.20 0.10", "Ga 28 (4 O) 3.98 0.46 0.03"]}, "initial-state_shifts_in_r²SCAN_of_the_cell's_97_O_other_than_a_hydroxyl's": {"mean_change_from_the_perfect_film_of_the_12_within_4_Å_eV": 0.12, "greatest_eV": {"here": 0.86, "at_the_same_sites_in_the_perfect_film": 0.83}, "number_over_+0.8_eV": {"here": 2, "at_the_same_sites_in_the_perfect_film": 1}}, "rough_addition_to_the_shifts_beside_the_defect_if_it_were_alone,_with_no_background_or_free_carriers,_as_a_point_charge_in_the_film's_calculated_static_permittivity_eV": 0.2, "mean_seconds_for_one_hole_on_16_vCPUs,_with_the_last_two_starting_from_r²SCAN's_orbitals": {"the start in PBEsol": 330, "r²SCAN": 554, "LAK": 674, "HSE06": 3048}, "run_times": ["r²SCAN ground state, with core levels and field gradients, in VASP, 2 runs (168 to 169 atoms): 522 to 670 s each on 16 vCPUs (AMD EPYC, Intel Xeon).", "single points with a core hole in r²SCAN, then LAK, then HSE06, in VASP, 2 runs (169 atoms): 4,008 to 5,209 s each on 16 vCPUs (AMD EPYC).", "LAK ground state, with core levels and field gradients, in VASP (169 atoms): 1,180 s on 16 vCPUs (AMD EPYC).", "HSE06 ground state, with core levels and field gradients, in VASP (169 atoms): 2,431 s on 16 vCPUs (Intel Xeon)."]}